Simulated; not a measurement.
{"formula": "SbAsTe3", "space_group": "C2/m", "property": "Seebeck coefficient against doping and temperature", "of": {"carriers": "electrons"}, "method": {"name": "Boltzmann equation at a constant relaxation time, on r²SCAN's bands with spin–orbit coupling and without rVV10", "program": "The DFT code and BoltzTraP2 26.3.1", "known_error": "In our tests on 18 doped crystals with gaps under 1 eV in r²SCAN, it missed 76 measured coefficients by 24 μV/K in the median, and nine in ten by under 100. Our checks add no k-points between the lines that a note describes, so a value can occasionally be off by several times what they show, above all where many bands cross near an edge, as in a supercell."}, "notes": ["Each mass is that of one parabolic band with as many electrons and the same conductivity or Seebeck coefficient. Those are of the electrons alone, and count the undoped crystal's own among them.", "The values without an axis are for grains of all orientations side by side. In so low a symmetry the axes are the conductivity's principal ones, which are found anew at each doping and temperature.", "While one sign of carrier conducts, the coefficient depends on how the relaxation time changes with energy, and not on its length. The second set of values has scattering in proportion to the density of states, which in doped crystals missed measurements by more, nearly always falling short, and sometimes had the wrong sign.", "Doping only moves the Fermi level in the static crystal's bands, which is crude at 10²¹ per cm³. Phonon drag and polarons are left out, and whether the crystal can be so doped or so heated isn't calculated.", "The remaining notes are on the crystal's structure and ground state.", "The ground state's two gaps alone don't show whether spin–orbit coupling has inverted the bands.", "Without spin–orbit coupling, a narrow gap in r²SCAN+rVV10 of a compound of Sb, Te, Hg or Tl can be too wide as well as too narrow.", "With spin–orbit coupling a gap in r²SCAN+rVV10 is usually too narrow, unless the bands are inverted, so it needn't be nearer the real one than the gap without."], "caution": "Some of these results are doubtful; see the notes after them.", "values": {"net_doping_per_cm3": [1e+18, 1e+19, 1e+20, 1e+21], "seebeck_coefficient_microvolt_per_K": {"300 K": [-330, -249, -92, -26], "600 K": [-63, -186, -168, -56], "900 K": [-66, -95, -188, -85]}, "seebeck_coefficient_with_scattering_by_density_of_states_microvolt_per_K": {"300 K": [-124, -214, -42, -9], "600 K": [-4, -95, -93, -15], "900 K": [-53, -66, -106, -24]}, "seebeck_coefficient_by_axis_microvolt_per_K": {"best conducting": {"300 K": [-405, -238, -66, -28], "600 K": [-201, -243, -131, -59], "900 K": [-140, -156, -167, -90]}, "second": {"300 K": [null, -343, -176, -28], "600 K": [50, -141, -240, -54], "900 K": [-49, -87, -230, -77]}, "third": {"300 K": [34, -304, -146, -16], "600 K": [145, 0, -217, -51], "900 K": [83, 50, -175, -94]}}, "conductivity_over_relaxation_time_1e18_per_ohm_m_s": {"300 K": [0.15, 1.2, 11, 66], "600 K": [1.4, 1.8, 9.9, 63], "900 K": [4.7, 4.9, 9.7, 59]}, "conductivity_over_relaxation_time_by_axis_1e18_per_ohm_m_s": {"best conducting": {"300 K": [0.36, 3.1, 24, 92], "600 K": [2.2, 3.4, 19, 85], "900 K": [6.7, 7.2, 16, 77]}, "second": {"300 K": [0.048, 0.27, 5.6, 73], "600 K": [1.1, 1.2, 7.4, 74], "900 K": [4.5, 4.6, 9.1, 72]}, "third": {"300 K": [0.037, 0.18, 2.8, 33], "600 K": [0.83, 0.74, 3.3, 31], "900 K": [2.9, 2.8, 4.1, 29]}}, "undoped_seebeck_coefficient_microvolt_per_K": {"300 K": 44, "600 K": -44, "900 K": -62}, "undoped_seebeck_coefficient_with_scattering_by_density_of_states_microvolt_per_K": {"300 K": 216, "600 K": 7, "900 K": -52}, "undoped_seebeck_coefficient_by_axis_microvolt_per_K": {"best conducting": {"300 K": -184, "600 K": -188, "900 K": -138}, "second": {"300 K": 348, "600 K": 72, "900 K": -45}, "third": {"300 K": 166, "600 K": 153, "900 K": 87}}, "undoped_conductivity_over_relaxation_time_1e18_per_ohm_m_s": {"300 K": 0.092, "600 K": 1.4, "900 K": 4.7}, "undoped_conductivity_over_relaxation_time_by_axis_1e18_per_ohm_m_s": {"best conducting": {"300 K": 0.14, "600 K": 2.1, "900 K": 6.6}, "second": {"300 K": 0.079, "600 K": 1.2, "900 K": 4.5}, "third": {"300 K": 0.059, "600 K": 0.85, "900 K": 2.9}}, "undoped_carriers_of_each_sign_per_cm3": {"300 K": 3.2e+17, "600 K": 7.3e+18, "900 K": 3.2e+19}, "fermi_level_above_the_conduction_band_bottom_eV": {"300 K": [-0.07, -0.01, 0.1, 0.34], "600 K": [-0.09, -0.06, 0.07, 0.33], "900 K": [-0.08, -0.07, 0.03, 0.31]}, "conductivity_mass_in_electron_masses": {"300 K": [0.23, 0.24, 0.26, 0.43], "600 K": [0.27, 0.27, 0.29, 0.45], "900 K": [0.31, 0.32, 0.33, 0.48]}, "seebeck_mass_in_electron_masses": {"300 K": [0.69, 0.68, 0.7, 0.86], "600 K": [0.74, 0.74, 0.79, 0.94], "900 K": [0.83, 0.84, 0.86, 1.0]}, "highest_power_factor_over_relaxation_time_1e10_W_per_m_K2_s": {"300 K": 10, "600 K": 31, "900 K": 52}, "doping_at_that_power_factor_per_cm3": {"300 K": 3e+20, "600 K": 3e+20, "900 K": 4e+20}, "seebeck_coefficient_at_that_power_factor_microvolt_per_K": {"300 K": -59, "600 K": -116, "900 K": -132}, "with_a_coefficient_of_at_least_100_microvolt_per_K": {"highest_power_factor_over_relaxation_time_1e10_W_per_m_K2_s": {"300 K": 9.4}, "doping_at_that_power_factor_per_cm3": {"300 K": 4e+19}, "seebeck_coefficient_at_that_power_factor_microvolt_per_K": {"300 K": -141}}, "gap_of_these_bands_eV": 0.17}, "structure": {"cell": {"a": 14.746, "b": 4.151, "c": 10.344, "beta": 96.66}, "sites": [["Sb", "4i", 0.1984, 0, 0.1413], ["As", "4i", 0.3795, 0, 0.5556], ["Te", "4i", 0.0323, 0, 0.3021], ["Te", "4i", 0.2201, 0, 0.6518], ["Te", "4i", 0.381, 0, 0.0456]], "relaxed_in": "r²SCAN+rVV10", "starting_structure": "a calculated one, made by putting other elements into a structure from the Materials Project or the Crystallography Open Database and relaxing it with the learned potential PET-OMat"}, "ground_state": {"method": "r²SCAN+rVV10", "program": "dft", "energy_above_hull_meV_per_atom": 16, "magnetic_order": "none"}, "notes_on_the_results": {"notes": ["The undoped crystal's own electrons and holes change the coefficient by 10 μV/K or more up to 10¹⁸ per cm³ at 300 K, up to 10¹⁹ at 600 K and up to 10²⁰ at 900 K, and the second set's often at heavier doping and lower temperature too. Those values hang on the gap, and on giving electrons and holes the same relaxation time. r²SCAN usually makes a gap too narrow. HSE06 gives these bands a gap of 0.35 eV.", "The bands have a gap of 0.17 eV, against a gap of 0.28 eV without spin–orbit coupling.", "Within 0.3 eV of their bottom, the conduction bands have minima at the zone-boundary point k = (1, 0, 0) (one valley), at a point near k = (0, 0.06, 0.5) (2 valleys, 0.16 eV higher), at a point near k = (0.08, 0, 0.28) (2 valleys, 0.16 eV higher) and at a point near k = (0.79, 0, −0.22) (2 valleys, 0.21 eV higher). Here k is in the reciprocal axes of the conventional cell. Valleys with a barrier of under 15 meV between them count as one. Where two bands cross, the interpolation can make the crossing look like a valley.", "The sums count the calculated bands' states within 1.2 eV of the band edges, with BoltzTraP2's limit on the Fermi function's argument (fd._FD_XMAX) set to 60. For the second set, our script finds the mean squared velocity at each energy in bins of 0.005 meV, on up to eight randomly shifted k-meshes.", "BoltzTraP2 interpolated the bands from 3,097 k-points that symmetry leaves distinct, and misses further points near the edges by about 1 meV. The crystal's lattice planes lie up to 10.3 Å apart, so each k-point near a band edge was put on a line of 12 across the zone, at right angles to those planes. As a check, the sums were repeated with lines of half as many, and with a Fourier series that is smoother from one line to the next, and on a coarser mesh of the interpolated bands, each time with other random shifts. That changes the given tables of Seebeck coefficients and conductivities by 5% or less, with a coefficient's size taken as at least 86 μV/K and at most 500. Any that it changes by over 5%, or doesn't give, is null, as is an axis's coefficient wherever its conductivity is. So is any mass or power factor that rests on one, or itself changes by over 10%, or whose best doping isn't settled.", "The undoped values hang on the gap, and the coefficient above all on the assumption that electrons and holes have the same relaxation time. At 600 K the two sets disagree even in its sign, so the bands alone don't settle it.", "The highest power factor is sought among the dopings of 10¹⁷ to 10²¹ per cm³ that give the coefficient the carriers' own sign, and leave the Fermi level within 0.5 eV of the gap. At 300 K its coefficient is under 100 μV/K in size, so the carriers' own conduction of heat would leave a poor thermoelectric.", "The remaining notes are on the crystal's structure and ground state.", "Another structure of this formula, one from Alexandria in space group Pnma, lies 6 meV per atom below the crystal."]}, "run_times": {"this_property": ["r²SCAN single point, 2 runs (10 atoms): 13 s (36 k-points) and 13 s (120 k-points) on 4 vCPUs.", "r²SCAN single point with band energies, 5 runs (10 atoms, 96 k-points): from 8 s (bands at 15 k-points) to 57 s (bands at 57 k-points) on 4 vCPUs, summing to 2.2 min.", "r²SCAN+SOC single point with band energies, 16 runs (10 atoms, 60 k-points): from 31 s (bands at 36 k-points) to 5.4 min (bands at 237 k-points) on 16 vCPUs, summing to 40 min.", "BoltzTraP2, band interpolation and Boltzmann transport, 3 runs (10 atoms, 10 bands): from 67 s to 1.9 min (both of those: 3,097 irreducible k-points) on 4 vCPUs (Intel Xeon), summing to 4.3 min.", "BoltzTraP2, band interpolation and Boltzmann transport (10 atoms, 10 bands, 3,097 irreducible k-points): 2.5 min on 16 vCPUs (AMD EPYC).", "BoltzTraP2, band interpolation and search for valleys (10 atoms, 10 bands, 732 irreducible k-points): 18 s on 4 vCPUs (AMD EPYC).", "Together these used 12 vCPU-hours."]}}